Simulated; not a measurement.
{"formula": "Ti2RhPtAl2", "space_group": "P-6m2", "property": "relaxed structure and formation energy", "method": {"name": "r²SCAN", "program": "dft", "known_error": "On alloys and other crystals with few anions or none in our tests, it missed measured formation enthalpies by 0.05 eV per atom and volumes by 1.5% on average. Its competing phases and elements may have used any of our builds. Put on one zero, their energies agreed within 0.13 meV per atom in nine of ten, but about one magnetic run in fifty ended in another state."}, "notes": ["A learned potential took the relaxation's first steps, and DFT finished it. No distortion of lower symmetry was looked for, except any that an order of spins or orbitals brings, so the crystal may be unstable against one.", "The values with spin–orbit coupling rest on a further run, with no atom moved and the spins started along c. All the others leave it out.", "The hull is built from a list of measured and predicted phases of these elements, in the same method. Most of those were relaxed by a learned potential and then loosely by DFT, which in a few left the potential's cell as it was.", "In our tests the cohesive energies of 22 transition metals missed by 0.4 eV per atom on average, and a compound carries its elements' errors in proportion.", "The states at the Fermi level are averaged over about 0.1 eV.", "A label such as Al1 counts that element's sites, in the structure's order.", "The formation energy is relative to ω-Ti (lower in r²SCAN than its usual form), fcc Rh, fcc Pt and fcc Al.", "Our list of phases has no other structure of this formula, so none was compared."], "caution": "Some of these results are doubtful; see the notes after them.", "structure": {"cell": {"a": 4.41, "c": 5.34}, "sites": [["Ti", "2g", 0, 0, 0.2406], ["Rh", "1c", "1/3", "2/3", 0], ["Pt", "1f", "2/3", "1/3", 0.5], ["Al", "1d", "1/3", "2/3", 0.5], ["Al", "1e", "2/3", "1/3", 0]], "relaxed_in": "r²SCAN", "before_relaxation": {"source": "a calculated one from the Open Quantum Materials Database", "space_group": "P-6m2", "cell": {"a": 4.454, "c": 5.272}, "sites": [["Ti", "2g", 0, 0, 0.2424], ["Rh", "1c", "1/3", "2/3", 0], ["Pt", "1f", "2/3", "1/3", 0.5], ["Al", "1d", "1/3", "2/3", 0.5], ["Al", "1e", "2/3", "1/3", 0]]}}, "values": {"formation_energy_eV_per_atom": -0.897, "energy_above_hull_meV_per_atom": 48, "cohesive_energy_eV_per_atom": 5.51, "band_gap_eV": 0.0, "states_at_fermi_level_per_eV_per_atom": 0.59, "unenhanced_sommerfeld_coefficient_mJ_per_K2_per_mol_of_atoms": 1.39, "density_g_per_cm3": 8.27, "volume_Å3_per_atom": 14.99, "magnetic_order": "ferrimagnetic", "kind_of_order_is_decided_in_this_method": true, "net_moment_μB_per_formula_unit": 0.31, "formation_energy_with_spin_orbit_eV_per_atom": -0.894, "band_gap_with_spin_orbit_eV": 0.0, "states_at_fermi_level_with_spin_orbit_per_eV_per_atom": 0.58, "dimensions_of_bonding": 3, "is_polar": false, "nearest_neighbours_Å": {"Pt–Al": 2.55, "Rh–Al": 2.55, "Ti–Ti": 2.57}, "neighbours": {"Ti": "2 Ti at 2.57 and 2.77 Å, 3 Rh at 2.85 Å, 6 Al (3 at 2.85 and 3 at 2.90 Å) and 3 Pt at 2.90 Å", "Rh": "5 Al (3 at 2.55 and 2 at 2.67 Å) and 6 Ti at 2.85 Å", "Pt": "5 Al (3 at 2.55 and 2 at 2.67 Å) and 6 Ti at 2.90 Å", "Al1": "3 Pt at 2.55 Å, 2 Rh at 2.67 Å and 6 Ti at 2.90 Å", "Al2": "3 Rh at 2.55 Å, 2 Pt at 2.67 Å and 6 Ti at 2.85 Å"}, "shortest_distances_of_other_pairs_Å": {"Rh–Pt": 3.69, "Al–Al": 3.69}, "lowest_mixture_of_other_formulas": [{"formula": "TiPtAl", "space_group": "P-62c", "share_of_atoms": 0.5, "formation_energy_eV_per_atom": -0.994, "structure_is_by_analogy": true}, {"formula": "Ti13Rh8Al9", "space_group": "R3m", "share_of_atoms": 0.357, "formation_energy_eV_per_atom": -0.801, "structure_is_by_analogy": true}, {"formula": "RhAl", "space_group": "Pm-3m", "share_of_atoms": 0.095, "formation_energy_eV_per_atom": -1.167, "structure_is_from": "the Materials Project"}, {"formula": "Rh2TiAl", "space_group": "I4/mmm", "share_of_atoms": 0.048, "formation_energy_eV_per_atom": -1.077, "structure_is_from": "OQMD"}], "energy_above_that_mixture_meV_per_atom": 48}, "notes_on_the_results": {"notes": ["Only some starts reach its moments, and DFT often gives such a metal moments that the real one lacks, so this one's may not be real.", "In its magnetic order, a distortion shifts atoms by up to 0.02 Å, which is averaged out in the structure that is given."]}, "run_times": {"relaxation_and_ground_state": ["The learned potential PET-MAD, first guess at the structure, which DFT may not use (6 atoms): 16 s on 4 vCPUs (AMD EPYC).", "r²SCAN single point, 14 runs: from 6 s (6 atoms, 448 k-points, light settings) to 36 s (12 atoms, 224 k-points, spin-polarised, light settings) on 4 vCPUs (AMD EPYC), summing to 3.7 min.", "r²SCAN single point, 4 runs (spin-polarised): from 12 s (12 atoms, 256 k-points, light settings) to 34 s (12 atoms, 864 k-points) on 16 vCPUs (AMD EPYC), summing to 92 s.", "r²SCAN relaxation, 5 runs: from 12 s (6 atoms, 567 k-points, spin-polarised, 6 steps) to 69 s (12 atoms, 288 k-points, spin-polarised, 12 steps) on 16 vCPUs, summing to 2.8 min.", "r²SCAN relaxation (6 atoms, 567 k-points, 6 steps): 15 s on 4 vCPUs (AMD EPYC).", "r²SCAN single point with band energies (12 atoms, 864 k-points, bands at 228 k-points, spin-polarised): 55 s on 16 vCPUs (AMD EPYC).", "r²SCAN single point with density of states (12 atoms, 135 k-points, 1,080-point k-mesh for the density of states, spin-polarised): 33 s on 16 vCPUs (AMD EPYC).", "r²SCAN+SOC single point with density of states (12 atoms, 135 k-points, 1,080-point k-mesh for the density of states): 1.8 min on 16 vCPUs (AMD EPYC).", "Together these used 2.3 vCPU-hours."]}}